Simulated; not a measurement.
{"series": "Si3H8* → SiH3SiHSiH3* + H* on CoSi₂(111)", "what_changes": "the layer that covers the face", "about": "These values are gathered from the members' own records, and the series may have further members that aren't given here. A pair of members is compared in the methods that have both. The methods disagree on it if two put it in opposite orders, each by more than any stated margin, and it's otherwise too close to tell if one is within that margin. Signs are counted likewise. A percentage is null where the mean size is within the margin. Agreement between methods doesn't show that they're right.", "quantities": [{"quantity": "the top above the free molecule, in eV", "methods_and_checks": ["Plane-wave PAW DFT. rev-vdW-DF2 made the structures and vibrations, from starts that learned potentials proposed, and r²SCAN+rVV10, optB88-vdW and RPBE are single points on those structures. optB88-vdW is close kin to rev-vdW-DF2, so their agreement shows little. RPBE has no dispersion, so it binds large fragments too weakly, to the slab and to each other. A star marks what is adsorbed. Energies are electronic, with no zero-point energy unless they say so. PET-MAD ran with D3 dispersion. A covered cell keeps its whole layer, and no barrier to getting through that is counted. Against 15 barriers of small molecules on Ru, Rh, Ir and NiAl, derived from measurements (three are those of functionals that match molecular beams, one of them RPBE), the mean absolute error was 0.41 eV (46% of the mean size) in rev-vdW-DF2, 0.50 (55%) in r²SCAN+rVV10, 0.35 (39%) in optB88-vdW and 0.16 (18%) in RPBE. On average rev-vdW-DF2 put the 7 from the gas 0.56 eV (77%) too low, the 5 splittings on the surface 0.29 eV (31%) too low and the 3 recombinations 0.28 eV (22%) too high. In rev-vdW-DF2, 29 differences between them of over 0.2 eV (0.87 on average) were 58% off, and 86% had the right sign. So rev-vdW-DF2 missed our pass mark (0.2 eV and 25%, with differences under 50% off and 85% right in sign). RPBE met it. Trends between faces are barely tested. No measured case had a halogen, a precursor or a large ligand, or was on Mo or a silicide. That check is of clean faces. Among spectators only two values were checked, water's binding among O on Ru and CO's barrier to burning among O on Rh (with 0.44 of a layer, against the measured 0.5), and the mean absolute error was 0.18 eV (20% of the mean size) in rev-vdW-DF2, 0.33 (37%) in r²SCAN+rVV10, 0.18 (21%) in optB88-vdW and 0.27 (30%) in RPBE. These are too few for a pass."], "members": [{"member": "iPr-amd*, 2 in the cell, or 1.3 a nm² (iPr-amd is N,N'-diisopropylacetamidinate, C8H17N2)", "note": "Its own record lists doubts.", "rev-vdW-DF2": 0.26, "r²SCAN+rVV10": 0.14, "optB88-vdW": 0.21, "RPBE": 2.26}, {"member": "PF3*, 2 in the cell, or 1.8 a nm²", "note": "The Si–H distance is already 2.05 Å in the minimum before this saddle, which is past what counts as a bond. Its own record lists doubts.", "r²SCAN+rVV10": -0.95, "optB88-vdW": -0.65, "RPBE": 0.44}, {"member": "Me-amd*, 4 in the cell, or 2.7 a nm² (Me-amd is N,N'-dimethylacetamidinate, C4H9N2)", "note": "Its own record lists doubts. ", "rev-vdW-DF2": 0.19, "r²SCAN+rVV10": 0.35, "optB88-vdW": -0.04, "RPBE": 1.6}, {"member": "(EtCp)*, 5 in the cell, or 3.4 a nm² (EtCp is ethylcyclopentadienyl, C7H9)", "note": "Its own record lists doubts. ", "rev-vdW-DF2": 1.49, "r²SCAN+rVV10": 1.63, "optB88-vdW": 1.35, "RPBE": 3.46}, {"member": "CO*, 4 in the cell, or 3.6 a nm²", "note": "Its own record lists doubts.", "rev-vdW-DF2": 0.01, "r²SCAN+rVV10": 0.01, "optB88-vdW": -0.06, "RPBE": 1.14}, {"member": "(Cp)*, 6 in the cell, or 4.0 a nm² (Cp is cyclopentadienyl, C5H5)", "note": "Its own record lists doubts. ", "rev-vdW-DF2": 0.95, "r²SCAN+rVV10": 1.02, "RPBE": 2.37}, {"member": "Co*, 6 in the cell, or 5.4 a nm²", "note": "In DFT a rough band between a minimum of the reactants and one of the products showed no saddle above both, so the top is the highest minimum on it. Its own record lists doubts.", "rev-vdW-DF2": -3.21, "r²SCAN+rVV10": -3.26, "optB88-vdW": -3.03, "RPBE": -1.96}, {"member": "Cl*, 10 in the cell, or 9.0 a nm²", "note": "Its own record lists doubts. ", "rev-vdW-DF2": 1.8, "r²SCAN+rVV10": 1.95, "optB88-vdW": 1.76, "RPBE": 3.69}, {"member": "Si*, 18 in the cell, or 16.1 a nm²", "note": "Its own record lists doubts.", "rev-vdW-DF2": 0.03, "r²SCAN+rVV10": -0.03, "optB88-vdW": 0.0, "RPBE": 0.94}]}]}